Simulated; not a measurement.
{"formula": "La5Zn2In5", "space_group": "C2/m", "property": "orbital make-up of the electronic states", "method": {"name": "r²SCAN, with Löwdin's projections of the states", "program": "our DFT code", "known_error": "In our tests on 61 crystals, our DFT code and VASP agreed within 0.05 eV on a centre and 1 point on a share nine times in ten, but another choice of orbitals often changes a share by 10 to 60% of itself, and typically moves a centre by 0.1 eV, or by 0.3 for an early metal's d and 0.7 for a metal's p."}, "notes": ["Our DFT code projects the states on free atoms' orbitals, made orthogonal by Löwdin's method, and our own script averages over energy, so counts and shares are approximate.", "A shell's centre is the mean energy of the middle 80% of its filled states, over all its element's atoms, and its marks are the means around their 10% and 90% points. Its count includes its share of the bonds, so a formally empty shell has one too.", "In our tests against measurement (in arXiv:1505.05245 and arXiv:2007.11150), r²SCAN put the d states of Zn and Cd 1.6 to 3.2 eV too high.", "Energies are from the Fermi level, and states are counted down to −12 eV, or −17 for La 5d, Zn 3d, In 5s and In 5p. A shell may have gaps between its marks, so its centre is a mean and needn't be a level. Weight in a distant band can pull a mark far out, and the centre too.", "Densities of states are of both spins, and are converged to about 5%, except beside narrow peaks and in dips. Those at the Fermi level are averaged over about 0.1 eV, so beside a steep edge they take in its tail.", "The rest of the states lies in shells that aren't named, such as most elements' outer s, or in no orbital, as between the atoms. Most metals' empty p shells aren't projected on, so their neighbours' counts and shares take in part of that weight.", "The d shell of La is wide enough to take in part of the neighbours' states, so its weight in the filled states and at the Fermi level can be too high.", "The f shell of La is empty in the free atom, so its count is mixed in from other states, and its weight in the filled states and at the Fermi level depends much on the projection.", "These states are calculated without spin–orbit coupling, which would split In 5p."], "values": {"filled_shells": {"La 5d": {"electrons_per_atom": 2.2, "centre_eV": -1.65, "lower_mark_eV": -5.3, "upper_mark_eV": -0.3}, "La 4f": {"electrons_per_atom": 0.1, "centre_eV": -1.01, "lower_mark_eV": -3.6, "upper_mark_eV": -0.2}, "Zn 3d": {"electrons_per_atom": 9.9, "centre_eV": -7.43, "lower_mark_eV": -7.5, "upper_mark_eV": -7.4}, "In 5s": {"electrons_per_atom": 1.2, "centre_eV": -5.38, "lower_mark_eV": -7.1, "upper_mark_eV": -2.7}, "In 5p": {"electrons_per_atom": 2.3, "centre_eV": -1.67, "lower_mark_eV": -4.9, "upper_mark_eV": -0.4}}, "states_at_the_fermi_level_per_eV_per_atom": 0.45, "mean_states_per_eV_per_atom_in_ranges_from_the_fermi_level": {"−1.5 to 0 eV": 0.79, "−0.3 to 0 eV": 0.63, "0 to 0.3 eV": 0.49, "0 to 1.5 eV": 0.78}, "shares_at_the_fermi_level_percent": {"La 5d": 58, "In 5p": 25, "La 4f": 6, "In 5s": 3, "the rest": 8}, "states_at_the_fermi_level_per_eV_per_atom_of_its_element": {"La 5d": 0.63, "La 4f": 0.063, "Zn 3d": 0.007, "In 5s": 0.03, "In 5p": 0.27}}, "structure": {"cell": {"a": 16.629, "b": 4.946, "c": 10.709, "beta": 129.48}, "sites": [["La", "2a", 0, 0, 0], ["La", "4i", 0.132, 0, 0.4385], ["La", "4i", 0.164, 0, 0.8333], ["Zn", "4i", 0.3456, 0, 0.7949], ["In", "2d", 0, 0.5, 0.5], ["In", "4i", 0.2581, 0, 0.2703], ["In", "4i", 0.4703, 0, 0.1714]], "relaxed_in": "r²SCAN", "starting_structure": "a calculated one from the Alexandria database"}, "ground_state": {"method": "r²SCAN", "program": "our DFT code", "energy_above_hull_meV_per_atom": 59, "magnetic_order": "none"}, "notes_on_the_results": {"notes": ["Within 1.5 eV of the Fermi level the density of states, per eV and atom and averaged over about 0.1 eV, is highest (1.58) at the upper end of that range. Within 1.5 eV of the Fermi level it is lowest (0.43) at +0.05 eV."]}, "run_times": {"this_property": ["Our DFT code, r²SCAN single point with density of states (12 atoms, 8×8×8 k-mesh, 15×15×15 k-mesh for the density of states): 10 min on 16 vCPUs (AMD EPYC)."]}}